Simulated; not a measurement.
{"formula": "Ca2MnCrO6", "space_group": "P-1", "property": "vacancy", "of": {"defect": "O vacancy", "charge": 0}, "method": {"name": "r²SCAN+U (U = 1.7 eV on Mn and 1 eV on Cr) supercell, relaxed in a fixed cell", "program": "dft", "known_error": ""}, "notes": ["Only the neutral defect was calculated, though in a crystal with a gap a charged one may cost less.", "An element's sites are numbered in the order in which the structure lists them.", "The remaining notes are on the crystal's structure and ground state.", "In our tests on oxides, the gap in r²SCAN with a U missed measured ones by 0.5 eV on average, and was about as often too wide as too narrow.", "r²SCAN+U can choose the wrong magnetic order, or give one to a crystal that really has none.", "With a U, an order of the d orbitals can distort a crystal far more than it really does."], "caution": "The crystal's structure or ground state is in some doubt; see the notes after the results.", "structure": {"cell": {"a": 5.269, "b": 5.326, "c": 7.411, "alpha": 90.12, "beta": 90.13, "gamma": 90.14}, "sites": [["Ca", "2i", 0.0062, 0.5397, 0.2511], ["Ca", "2i", 0.4907, 0.0389, 0.2518], ["Mn", "1a", 0, 0, 0], ["Mn", "1b", 0, 0, 0.5], ["Cr", "1e", 0.5, 0.5, 0], ["Cr", "1h", 0.5, 0.5, 0.5], ["O", "2i", 0.0734, 0.0167, 0.7504], ["O", "2i", 0.2074, 0.2866, 0.0406], ["O", "2i", 0.2115, 0.2887, 0.4654], ["O", "2i", 0.284, 0.7916, 0.464], ["O", "2i", 0.2921, 0.7889, 0.034], ["O", "2i", 0.4362, 0.5109, 0.7495]], "relaxed_in": "r²SCAN+U (U = 1.7 eV on Mn and 1 eV on Cr)", "starting_structure": "a calculated one from the Open Quantum Materials Database"}, "values": {"formation_energy_with_its_atom_put_in_its_element_eV": null, "element_as": null, "change_of_net_moment_muB": null}, "ground_state": {"method": "r²SCAN+U", "program": "dft", "energy_above_hull_meV_per_atom": 35, "magnetic_order": "ferrimagnetic"}, "notes_on_the_results": {"notes": ["Its energy isn't settled. It changes how the orbitals are filled over 5.0 Å away, so the supercell has left the crystal's state. In a supercell of 80 atoms that repeats every 10.5 Å, the calculation gave 2.02 eV for the vacancy on O5, against O₂'s fitted energy. The cell's net moment changed by +2.00 μB. A lone vacancy's energy in this crystal may be very different, so nothing here counts as a value. A learned potential (PET-OMat) gave DFT its first guess.", "The remaining notes are on the crystal's structure and ground state.", "The crystal's structure is within 0.1 Å of space group P2_1/m.", "The crystal's relaxation began in space group P2_1/m with 20 atoms in the primitive cell, and didn't keep that symmetry.", "In rougher runs, whose k-points may differ, another magnetic order lies only 0.8 meV per Mn or Cr atom above the one that is given, and has a gap in r²SCAN+U that is about 0.4 eV wider."]}, "run_times": {"this_property": ["The learned potential PET-OMat, relaxations of a supercell with a vacancy (79 atoms, 6 defect positions): 84 s on 16 vCPUs (AMD EPYC).", "r²SCAN+U single point, 11 runs (spin-polarised): from 21 s (20 atoms, 192 k-points) to 9.5 min (79 atoms, 3×3×3 k-mesh) on 16 vCPUs, summing to 54 min.", "r²SCAN+U relaxation in a fixed cell, 17 runs (3×3×3 k-mesh, spin-polarised): from 4.9 min (79 atoms, 10 steps) to 40 min (79 atoms, 13 steps) on 16 vCPUs, summing to 4.3 h.", "Together these used 83 vCPU-hours.", "Its runs, timed or not, include those on the perfect crystal, but not any shared ones behind its element's energy."]}}